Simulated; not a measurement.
{"formula": "Bi8Se3", "space_group": "R-3m", "property": "surface energy and work function", "of": {"face": "(0 0 0 1)", "terminations": ["Se, with Bi at 1.45 Å beneath it as cut", "Bi, with Bi at 1.68 Å, Bi at 4.29 Å, Bi at 5.96 Å and Bi at 8.57 Å beneath it as cut"]}, "method": {"name": "r²SCAN+rVV10 on a slab", "program": "dft", "known_error": "In our r²SCAN tests, work functions were 0.2 eV too low on average and up to 0.7 (37 faces of 16 crystals), and five elements' mean surface energies within 21% of measurement; compounds' are untested."}, "notes": ["The surface stress is rough: in our test on one face of a metal, it went from 0.8 to 1.9 N/m with the mesh and the thickness.", "Layers, chains or molecules can stay where the learned potential left them, with forces under the limit, so the outer atoms' moves are unsure.", "The cut breaks only long contacts, 18.2 Bi–Se (3.49 Å) per nm², for the two new faces together.", "The slab's two sides differ, so its energy and stress are their means, and any pair of numbers is in the order of the terminations.", "The slab is bare and stoichiometric. A learned potential (PET-OMat) chose its cut and starting positions, from which r²SCAN+rVV10 relaxed it, with its middle held. A reconstruction may have been missed, and no other thickness was tried.", "The values leave out spin–orbit coupling."], "caution": "The crystal's structure or ground state is in some doubt; see the notes after the results.", "structure": {"cell": {"a": 4.368, "c": 64.606}, "sites": [["Bi", "6c", 0, 0, 0.0873], ["Bi", "6c", 0, 0, 0.1797], ["Bi", "6c", 0, 0, 0.3609], ["Bi", "6c", 0, 0, 0.4467], ["Se", "3a", 0, 0, 0], ["Se", "6c", 0, 0, 0.2833]], "relaxed_in": "r²SCAN+rVV10", "starting_structure": "a calculated one, made by putting other elements into a structure from the Materials Project or the Crystallography Open Database and relaxing it with the learned potential PET-OMat", "slab": {"atoms": 11, "thickness_A": 21.5, "surface_cell": {"a": 4.37, "b": 4.37, "gamma": 120.0}}}, "values": {"mean_surface_energy_J_per_m2": 0.25, "work_function_eV": [5.07, 4.03], "mean_tensile_surface_stress_averaged_over_directions_N_per_m": 0.7, "outer_atoms_move_out_from_slab_middle_A": [{"Se": 0.01}, {"Bi": 0.03}]}, "ground_state": {"method": "r²SCAN+rVV10", "program": "dft", "energy_above_hull_meV_per_atom": 7, "magnetic_order": "none"}, "notes_on_the_results": {"notes": ["Another cut of this face gives 0.27 J/m², as the mean of its two sides.", "The remaining notes are on the crystal's structure and ground state.", "The ground state's bands, in r²SCAN+rVV10, touch or overlap only slightly, and that functional can close a real gap.", "Spin–orbit coupling takes the ground state's density of states at the Fermi level from 0.06 to 0.13 per eV per atom."]}, "run_times": {"this_property": ["The learned potential PET-OMat, first guess at the structure, which DFT may not use (11 atoms): 7 s on 4 vCPUs (AMD EPYC).", "The learned potential PET-OMat, screening and relaxations of candidate slabs, 3 runs (at most 128 atoms): from 74 s (1 face) to 6.2 min (15 faces) on 16 vCPUs, summing to 9.7 min.", "r²SCAN+rVV10 relaxation in a fixed cell, 7 runs (cell with vacuum): from 19 s (11 atoms, 81 k-points, 5 steps) to 11 min (66 atoms, 10 k-points, 12 steps) on 16 vCPUs, summing to 19 min.", "r²SCAN+rVV10 single point, 11 runs: from 6 s (11 atoms, 169 k-points, cell with vacuum) to 5.9 min (66 atoms, 21 k-points, cell with vacuum) on 16 vCPUs, summing to 14 min.", "Together these used 11 vCPU-hours.", "These runs were for 7 cuts of its faces together."]}}